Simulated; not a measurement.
{"formula": "CuAlGeS4", "space_group": "I-4", "property": "surface energy and band edges", "of": {"face": "(1 1 0)", "terminations": ["GeS2, with CuAlS2 at 1.89 Å beneath it as cut", "CuAlS2, with GeS2 at 1.89 Å beneath it as cut"]}, "method": {"name": "r²SCAN on a slab", "program": "dft"}, "notes": ["The cut breaks 2.6 Al–S (2.27 Å), 2.6 Cu–S (2.30 Å) and 2.6 Ge–S (2.23 Å) bonds per nm², for the two new faces together.", "The slab's two sides differ, so its energy and stress are their means, and any pair of numbers is in the order of the terminations.", "The slab is bare and stoichiometric. A learned potential (PET-OMat) chose its cut.", "The remaining notes are on the crystal's structure and ground state.", "r²SCAN puts Cu's and Ag's filled d levels too high, so such a compound's gap is typically 0.6 to 1.1 eV too narrow, and can close."], "caution": "Some of these results are doubtful; see the notes after them.", "structure": {"cell": {"a": 5.338, "c": 10.031}, "sites": [["Cu", "2a", 0, 0, 0], ["Al", "2b", 0, 0, 0.5], ["Ge", "2c", 0, 0.5, 0.25], ["S", "8g", 0.2452, 0.2498, 0.3719]], "relaxed_in": "r²SCAN", "starting_structure": "a calculated one, made by putting other elements into a structure from the Materials Project or the Crystallography Open Database and relaxing it with the learned potential PET-OMat", "slab": {"atoms": 42, "thickness_A": 22.6, "surface_cell": {"a": 6.28, "b": 6.28, "gamma": 106.1}}}, "values": {"mean_surface_energy_J_per_m2": null, "ionisation_energy_eV": null, "electron_affinity_eV": null}, "ground_state": {"method": "r²SCAN", "program": "dft", "energy_above_hull_meV_per_atom": 0, "magnetic_order": "none"}, "notes_on_the_results": {"notes": ["As cut, the slab has an electric field inside, from a polar cut or from charge that passes between its sides, and it wasn't relaxed. Another termination of this face needn't have one. Such a field tilts a slab's levels, and makes its energy depend on its thickness. So its figures are unreliable, and none is given as a value."], "on_the_method": {"known_error": "None applies, since it gives no value."}}, "run_times": {"this_property": ["The learned potential PET-OMat, first guess at the structure, which DFT may not use (7 atoms): 11 s on 4 vCPUs (AMD EPYC).", "The learned potential PET-OMat, screening and relaxations of candidate slabs, 5 runs (at most 128 atoms): from 42 s (1 face) to 5.0 min (13 faces) on 16 vCPUs, summing to 9.0 min.", "r²SCAN single point, 23 runs: from 14 s (28 atoms, 16 k-points, cell with vacuum) to 2.9 min (56 atoms, 66 k-points, cell with vacuum) on 16 vCPUs (AMD EPYC), summing to 18 min.", "r²SCAN single point, 9 runs: from 9 s (7 atoms, 80 k-points) to 39 s (28 atoms, 16 k-points, cell with vacuum) on 4 vCPUs (AMD EPYC), summing to 2.6 min.", "r²SCAN relaxation in a fixed cell, 6 runs (cell with vacuum): from 13 s (28 atoms, 9 k-points, 5 steps) to 68 s (84 atoms, 6 k-points, 5 steps) on 16 vCPUs (AMD EPYC), summing to 3.5 min.", "r²SCAN single point with band energies, 3 runs (cell with vacuum): from 44 s (28 atoms, 16 k-points, bands at 38 k-points) to 1.7 min (84 atoms, 6 k-points, bands at 14 k-points) on 16 vCPUs (AMD EPYC), summing to 3.5 min.", "r²SCAN single point with band energies, 2 runs (7 atoms, bands at 1 k-point): 7 s (75 k-points) and 7 s (4×4×4 k-mesh) on 4 vCPUs (AMD EPYC).", "HSE06 single point with band energies (7 atoms, 75 k-points, bands at 5 k-points): 15 s on 16 vCPUs (AMD EPYC).", "HSE06 single point, 3 runs (cell with vacuum): from 34 s (21 atoms, 9 k-points) to 97 s (56 atoms, 4 k-points) on 16 vCPUs (AMD EPYC), summing to 3.7 min.", "Together these used 10 vCPU-hours.", "These runs were for 7 cuts of its faces together."]}}